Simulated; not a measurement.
{"formula": "Sc2Hf2Sn2C", "space_group": "I4/mmm", "property": "magnetic ground state among collinear orders", "method": {"name": "r²SCAN", "program": "dft", "known_error": "On metals with no moment on V to Ni or in an f shell in our tests, it told rightly whether a magnet has a net moment or is an antiferromagnet in 4 of 7, gave moments to 7 of 18 that have no magnetic order, and made weak magnets' moments several times too large. Its competing phases and elements may have used any of our builds. Put on one zero, their energies agreed within 0.13 meV per atom in nine of ten, but about one magnetic run in fifty ended in another state."}, "notes": ["The moments are spins alone, and a site's is that within a sphere whose radius is about 0.4 of its atom's shortest bond.", "The values with spin–orbit coupling rest on a further run, with no atom moved and the spins started along c. All the others leave it out.", "This is the lowest state found from seven collinear starts."], "caution": "Some of these results are doubtful; see the notes after them.", "values": {"magnetic_order": "ferromagnetic", "kind_of_order_is_decided_in_this_method": false, "net_moment_μB_per_formula_unit": 0.39, "magnetisation_T": 0.031, "site_moments_μB": {"Sc": 0.04, "Hf": 0.04}, "spin_polarisation_at_fermi_level_percent": -6, "with_spin_orbit": {"net_spin_moment_μB_per_formula_unit": 0.38}, "without_it_on_the_same_k_points": {"net_spin_moment_μB_per_formula_unit": 0.36}}, "structure": {"cell": {"a": 4.431, "c": 15.022}, "sites": [["Sc", "4e", 0, 0, 0.1552], ["Hf", "4c", 0, 0.5, 0], ["Sn", "4e", 0, 0, 0.3562], ["C", "2a", 0, 0, 0]], "relaxed_in": "r²SCAN", "starting_structure": "a calculated one from the Alexandria database"}, "ground_state": {"method": "r²SCAN", "program": "dft", "energy_above_hull_meV_per_atom": 80}, "notes_on_the_results": {"notes": ["Its moments are too faint for the states to be ranked, so the kind of order isn't decided.", "The polarisation is averaged over about 0.1 eV, and is negative since it favours the minority spin.", "DFT often gives a metal weak moments that the real one lacks, so this one's may not be real."]}}